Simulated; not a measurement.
{"formula": "CdGe5Br12", "space_group": "C2/m", "property": "effective masses", "method": {"name": "r²SCAN+rVV10 without spin–orbit coupling or phonons, as the bare bands' conductivity masses, averaged over each edge's carriers at 300 K", "program": "The DFT code and BoltzTraP2 26.3.1", "known_error": "In our tests against HSE06 with spin–orbit coupling, r²SCAN's mean masses were 8% off for the electrons of 12 semiconductors and 13% off for the holes of nine, which were mostly too light."}, "notes": ["The layers lie in the ab plane.", "A carrier's mass is the harmonic mean over directions.", "The distance to the next band is the least at one k-point, among the states within 0.1 eV of the edge.", "Values are capped at 50 mₑ. A heavier mass is only rough, and the interpolation's noise can make it far too light.", "The calculated cell is nearly 3 copies of a smaller one. That folds the bands, so the next band can be the same one, brought from another wavevector.", "The remaining notes are on the crystal's structure and ground state.", "The gap of a halide in r²SCAN+rVV10 is typically 25 to 35% too narrow, by our tests."], "structure": {"cell": {"a": 6.911, "b": 11.971, "c": 12.858, "beta": 100.33}, "sites": [["Cd", "2a", 0, 0, 0], ["Ge", "2d", 0, 0.5, 0.5], ["Ge", "4g", 0, 0.3333, 0], ["Ge", "4h", 0, 0.1667, 0.5], ["Br", "4i", 0.1241, 0, 0.3726], ["Br", "4i", 0.288, 0, 0.8737], ["Br", "8j", 0.2072, 0.165, 0.1263], ["Br", "8j", 0.1241, 0.3333, 0.3725]], "relaxed_in": "r²SCAN+rVV10", "starting_structure": "a calculated one from the Alexandria database"}, "values": {"electron_mass_mₑ": 0.48, "electron_masses_by_direction_mₑ": {"along b": 0.32, "along a": 0.32, "normal to the ab plane": "over 50"}, "electron_mass_within_layers_mₑ": 0.32, "electron_density_of_states_mass_mₑ": 0.99, "effective_density_of_conduction_states_at_300_K_per_cm3": 2.5e+19, "distance_to_the_next_conduction_band_eV": 0.41, "hole_mass_mₑ": 2.2, "hole_masses_by_direction_mₑ": {"normal to the ab plane": 1.6, "along a": 2.6, "along b": 2.7}, "hole_mass_within_layers_mₑ": 2.7, "hole_density_of_states_mass_mₑ": 4.5, "effective_density_of_valence_states_at_300_K_per_cm3": 2.4e+20, "distance_to_the_next_valence_band_eV": 0.0}, "ground_state": {"method": "r²SCAN+rVV10", "program": "dft", "energy_above_hull_meV_per_atom": 15, "magnetic_order": "none"}, "notes_on_the_results": {"notes": ["Electrons: 0.32 mₑ along b, 0.32 along a and 300 normal to the ab plane, with a harmonic mean of 0.48. Within the layers the harmonic mean is 0.32. Their density-of-states mass, with all bands and valleys, is 0.99 mₑ. At the edge's own wavevector, the next band lies 0.43 eV higher. Among the states within 0.1 eV of the edge, that vertical distance falls to about 0.41 eV."]}, "run_times": {"this_property": ["r²SCAN+rVV10 single point with band energies, 6 runs (18 atoms, 24 k-points): from 16 s (bands at 34 k-points) to 2.4 min (bands at 320 k-points) on 16 vCPUs (Intel Xeon), summing to 6.2 min.", "r²SCAN+rVV10 single point with band energies (18 atoms, 24 k-points, bands at 1 k-point): 11 s on 4 vCPUs (Intel Xeon).", "BoltzTraP2, band interpolation and Boltzmann transport (18 atoms, 7 bands, 744 irreducible k-points): 17 s on 4 vCPUs (AMD EPYC).", "Together these used 1.7 vCPU-hours."]}}